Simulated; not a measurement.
{"formula": "Cd3Se2S", "space_group": "Cc", "property": "self-trapping of a carrier as a small polaron", "of": {"carrier": "hole"}, "method": {"name": "r²SCAN+rVV10 supercell at one k-point, searched from several distortions in PBEsol, with the carrier's self-interaction avoided by taking its energy from an orbital of the distorted, neutral cell and its forces from a run with a twentieth of it", "program": "VASP 6.6.1, with our DFT code for the permittivities", "known_error": "In 34 cases in oxides and halides, of which only three were free holes, it agreed with measurement on whether a carrier traps itself."}, "notes": ["Only a few of the crystal's bonds and sites were distorted, so a trap elsewhere isn't ruled out.", "The remaining notes are on the crystal's structure and ground state.", "The gap in r²SCAN+rVV10 is typically 20 to 30% too narrow, by our tests."], "caution": "Some of these results are doubtful; see the notes after them.", "values": {"trapping_energy_eV": 0.0}, "structure": {"cell": {"a": 7.366, "b": 12.766, "c": 7.362, "beta": 109.42}, "sites": [["Cd", "4a", 0, 0.0779, 0], ["Cd", "4a", 0.0025, 0.2439, 0.5121], ["Cd", "4a", 0.0154, 0.4163, 0.0131], ["Se", "4a", 0.3802, 0.084, 0.1332], ["Se", "4a", 0.3814, 0.2524, 0.6327], ["S", "4a", 0.3809, 0.4185, 0.1338]], "relaxed_in": "r²SCAN+rVV10", "starting_structure": "a calculated one from the Alexandria database"}, "ground_state": {"method": "r²SCAN+rVV10", "program": "our DFT code", "energy_above_hull_meV_per_atom": 3, "magnetic_order": "none"}, "notes_on_the_results": {"notes": ["The supercell has 48 atoms, and its images lie 11.2 Å apart. In that cell, at one mean-value k-point, away from Γ, VASP relaxed five starting distortions with PBEsol, in which none bound the hole, and then the likeliest of them with r²SCAN+rVV10. In r²SCAN+rVV10, at that k-point, the undistorted cell's highest filled orbital is 61% on Se, 20% on Cd and 19% on S, counting only what lies within spheres about the atoms.", "No self-trapped hole was found. From the likeliest starting structure it spread too far to count as localised in both functionals, even when the forces that it exerts on the atoms were artificially increased. So the trapping energy is given as 0. A large polaron, wider than the cell, isn't ruled out.", "A starting distortion around a single atom was calculated for Se and S, and for no other element. The valence-band top is mixed with Cd's 4d levels, which r²SCAN+rVV10 puts too high. That favours a free hole, so a hole that would trap itself may have been missed."]}, "run_times": {"this_property": ["Our DFT code, r²SCAN single point, 2 runs (12 atoms): 14 s (3×3×3 k-mesh) and 37 s (5×5×5 k-mesh) on 4 vCPUs (AMD EPYC).", "Our DFT code, r²SCAN single point with band energies (12 atoms, 3×3×3 k-mesh, bands at 78 k-points): 16 s on 16 vCPUs (AMD EPYC).", "Our DFT code, r²SCAN single point with band energies (12 atoms, 3×3×3 k-mesh, bands at 11 k-points): 18 s on 4 vCPUs (AMD EPYC).", "Our DFT code, r²SCAN DFPT Γ-point phonons, permittivity and Born charges with their ground state (12 atoms, 80 k-points, 6×6×6 k-mesh for the density and further k-points of its own for the field's response): 5.8 min on 16 vCPUs (AMD EPYC)."]}}